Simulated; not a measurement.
{"material": "amorphous SiO₂/largely crystalline HfO₂ with an oxide layer of 75% W and 25% Pb", "family": "dipole layers between amorphous silica and largely crystalline hafnia", "design": {"dopant": "Pb", "codopant": "W", "share": 75}, "added_cations_1e14_per_cm2": {"Pb": 1.81, "W": 5.44}, "method": "Learned potentials made this structure. NEP89 quenched the two films, and PET-MAD relaxed them, and then, with every mass set to 25 u, melted the middle of the stack at 5000 K, held it at 3200 K for 4.5 ps, cooled it to 1400 K in 9 ps and then to 100 K, and relaxed it. r²SCAN at 500 eV (PAW, Γ point, dipole correction) then relaxed it for up to 12 steps, towards 0.12 eV/Å. Atoms tagged 0 stayed where the potentials put them, and those tagged 2 moved as one body. The undoped stacks' and crystalline oxides' values were calculated beforehand in the DFT code, with the same PAW files. A threshold shift is the vacuum step of a blank, which is the same stack with a layer of HfO₂, less this stack's.", "check_against_measurements": "This method missed its check: for six elements, differences between mean shifts were 0.32 V off, where 0.25 was allowed and predicting no change gives 0.44. That supports a large change's direction, and not its size. The other quantities are unchecked. No measured shift was compared for Pb. No measured shift was compared for W.", "limits": "There is no silicon channel, gate metal or fixed charge, and the layer was put at the interface by hand. The potentials have no explicit long-range electrostatics. PET-MAD's energies favour large dipoles more than r²SCAN's do, so it probably exaggerates differences between layers. The slab's free faces can set its gap. The melt's height is fixed by an assumed volume for each oxide, which the added thickness mostly repeats.", "note": "This is one small glass. Its step scatters from glass to glass by 0.6 to 1.2 V, depending on the layer, so only the mean of many is a prediction. A state's shares are as the DFT code divides it among the atoms, and another division would give other shares.", "zero_of_the_shifts": "The blank only adds HfO₂ to HfO₂, which should shift nothing, yet its vacuum step lies 0.26 ± 0.05 V from that of the stack with no layer, for an unknown cause. So the zero of these shifts is unsure by about that much, and those from the blank were mostly more negative than the measured ones.", "threshold_shift_of_all_cells_V": {"mean": -0.523, "standard_error": 0.065, "cells": 128, "mean_from_the_stack_with_no_layer": -0.258}, "r2SCAN": {"vacuum_step_hafnia_less_silica_eV": 0.064, "slab_gap_eV": 2.223, "highest_filled_state_shares": {"Si": 0.0, "O": 0.96, "Hf": 0.04, "W": 0.0, "Pb": 0.0}, "lowest_empty_state_shares": {"Si": 0.01, "O": 0.39, "Hf": 0.02, "W": 0.57, "Pb": 0.0}, "threshold_shift_V": -1.482, "largest_force_left_eV_per_angstrom": 0.102, "dopants": {"Pb": {"effective_coordination_number": 4.45, "oxygen_bond_angstrom": 2.482, "share_of_its_oxygens_on_Si": 0.38, "share_of_its_oxygens_on_Hf": 0.75}, "W": {"effective_coordination_number": 4.6, "oxygen_bond_angstrom": 1.845, "share_of_its_oxygens_on_Si": 0.14, "share_of_its_oxygens_on_Hf": 0.69}}, "Si_O_Si_bridges": 44, "oxygens_on_one_Si": 7, "O_O_bonds": 0}, "structure_from_the_learned_potentials": {"cell_angstrom": [10.5, 10.5, 31.0], "elements": "Si O O Si Si Si Si O O Si Si O Si O O O O O O Si O O Si O O O O Si O Si O Si O O O O O O Si O O O Si O Si O Si Si O Si O Si Si O O Si O O O O O O O Si O Si O O O O O O O O O Hf Hf Hf O O O Hf O Hf O Hf O Hf Hf Hf O O O Hf O O Hf Hf O O Hf Hf O O O Hf O O Hf O O Hf O O O O O Hf Hf O O Hf O O Hf O O Hf Hf O O O O O O O O O O O Hf O O O W O O O O O O O O O W O W O O Pb O O W O W O W O O O O Pb", "tags": "0001100000110101011101100110010111110111010011111000110111100100101010101212122222122221221121121121212111221112112121221122122221112112112111221111111111111111111111111111", "positions_angstrom": [[0.76, 0.581, 6.152], [4.452, 4.374, 8.318], [8.65, 3.185, 7.042], [3.548, 3.904, 12.378], [8.734, 5.562, 10.062], [4.683, 7.5, 6.852], [5.706, 1.906, 6.245], [0.191, 9.733, 6.859], [2.17, 0.05, 5.5], [8.631, 1.666, 6.452], [7.344, 7.764, 12.972], [4.13, 7.677, 10.991], [9.533, 9.768, 8.002], [0.479, 6.662, 14.663], [4.379, 6.017, 6.239], [8.42, 0.384, 14.025], [1.183, 1.844, 7.078], [2.89, 0.209, 13.882], [8.27, 4.817, 11.405], [8.542, 0.892, 12.473], [5.341, 3.475, 5.98], [5.618, 10.183, 9.717], [6.073, 4.982, 13.519], [3.704, 10.429, 7.755], [3.813, 7.754, 8.208], [4.549, 0.01, 12.001], [8.914, 7.239, 12.877], [9.352, 4.511, 7.645], [2.787, 3.875, 6.342], [10.196, 6.313, 13.333], [4.206, 8.718, 5.861], [8.622, 3.96, 12.742], [10.381, 10.079, 9.38], [6.56, 10.133, 16.341], [8.984, 2.439, 12.431], [7.115, 0.744, 11.707], [7.197, 1.58, 5.702], [6.755, 8.751, 11.803], [3.556, 3.447, 9.412], [6.4, 6.46, 12.952], [8.646, 0.603, 7.695], [3.412, 4.276, 10.782], [1.56, 3.396, 7.289], [2.054, 3.38, 8.834], [3.404, 7.35, 9.698], [2.736, 4.762, 13.449], [0.754, 7.088, 10.76], [3.125, 0.732, 12.359], [1.918, 6.738, 9.669], [7.62, 7.162, 8.0], [9.89, 1.242, 5.459], [4.726, 0.668, 8.785], [5.975, 10.118, 11.335], [3.228, 2.323, 12.492], [8.622, 8.436, 7.997], [0.494, 10.127, 10.895], [7.432, 6.444, 9.488], [4.009, 1.876, 9.672], [5.148, 4.123, 12.556], [9.582, 4.357, 9.241], [0.354, 4.46, 7.01], [0.938, 8.614, 11.194], [4.675, 0.869, 5.525], [4.265, 4.461, 6.694], [1.865, 0.428, 11.318], [3.661, 10.243, 6.13], [9.824, 6.763, 10.129], [8.454, 5.859, 7.416], [0.84, 6.304, 12.153], [5.608, 1.663, 7.862], [7.378, 4.065, 13.75], [6.298, 7.531, 7.113], [7.649, 4.65, 21.255], [6.437, 1.573, 25.539], [6.844, 6.977, 21.004], [4.999, 1.572, 24.013], [1.176, 0.214, 19.048], [10.255, 5.067, 24.009], [6.112, 10.321, 23.726], [8.882, 5.066, 25.477], [3.586, 6.827, 23.533], [10.249, 1.572, 24.01], [10.109, 5.11, 21.885], [4.997, 8.573, 24.018], [3.584, 10.325, 23.53], [7.585, 10.32, 25.111], [8.844, 3.312, 23.525], [8.854, 6.659, 21.348], [7.587, 6.82, 25.111], [7.588, 3.317, 25.109], [9.289, 8.616, 16.155], [9.507, 8.575, 21.712], [3.626, 8.577, 25.491], [8.886, 5.175, 18.072], [4.713, 4.645, 21.931], [8.837, 6.822, 23.526], [8.889, 10.485, 21.309], [5.599, 8.315, 20.265], [1.185, 8.572, 25.538], [9.427, 3.551, 19.317], [2.335, 6.822, 25.115], [9.203, 3.343, 21.367], [6.12, 3.32, 23.717], [6.748, 4.934, 18.55], [10.424, 5.854, 17.069], [3.293, 10.449, 21.406], [0.871, 3.32, 23.718], [6.443, 5.068, 25.538], [0.794, 7.698, 16.632], [7.65, 5.611, 16.355], [2.306, 4.12, 20.745], [2.336, 3.32, 25.112], [1.648, 7.473, 18.458], [9.123, 6.553, 19.42], [0.864, 6.822, 23.725], [4.519, 6.572, 19.737], [0.862, 10.323, 23.724], [5.93, 5.154, 20.412], [2.332, 10.323, 25.115], [8.878, 8.572, 25.481], [4.178, 9.584, 19.328], [3.063, 6.198, 18.232], [3.628, 1.572, 25.487], [3.593, 3.318, 23.529], [6.24, 1.42, 20.122], [6.112, 6.823, 23.727], [1.191, 5.069, 25.538], [10.249, 8.572, 24.011], [5.004, 5.069, 24.014], [5.345, 5.239, 14.935], [1.597, 8.843, 15.075], [10.113, 1.548, 21.893], [8.834, 10.322, 23.524], [1.242, 9.81, 17.269], [4.836, 3.225, 19.869], [6.438, 8.571, 25.541], [4.894, 1.454, 21.713], [0.611, 1.015, 15.076], [1.185, 1.575, 25.539], [7.72, 1.858, 21.301], [3.669, 2.537, 18.028], [2.439, 1.756, 22.033], [3.631, 5.071, 25.483], [8.878, 1.567, 25.484], [5.96, 5.114, 16.738], [7.277, 8.576, 14.371], [3.912, 9.303, 16.483], [9.753, 0.056, 11.828], [2.459, 6.434, 16.24], [8.92, 0.658, 16.643], [5.241, 3.468, 16.958], [2.857, 1.397, 19.536], [4.878, 6.42, 17.21], [0.578, 1.928, 18.027], [5.11, 9.779, 17.655], [5.257, 1.051, 18.186], [3.493, 3.137, 21.469], [9.835, 4.723, 13.478], [2.683, 4.264, 17.954], [3.016, 6.985, 14.021], [2.955, 1.376, 16.551], [1.629, 9.762, 20.722], [9.247, 2.013, 17.904], [6.196, 8.471, 18.236], [1.976, 0.104, 15.528], [9.096, 3.369, 16.775], [8.149, 9.829, 15.541], [9.697, 0.342, 19.471], [4.603, 8.876, 21.856], [7.584, 1.871, 18.648], [6.921, 10.025, 20.485], [1.168, 4.422, 15.728]]}, "structure_after_r2SCAN": {"cell_angstrom": [10.5, 10.5, 31.0], "elements": "Si O O Si Si Si Si O O Si Si O Si O O O O O O Si O O Si O O O O Si O Si O Si O O O O O O Si O O O Si O Si O Si Si O Si O Si Si O O Si O O O O O O O Si O Si O O O O O O O O O Hf Hf Hf O O O Hf O Hf O Hf O Hf Hf Hf O O O Hf O O Hf Hf O O Hf Hf O O O Hf O O Hf O O Hf O O O O O Hf Hf O O Hf O O Hf O O Hf Hf O O O O O O O O O O O Hf O O O W O O O O O O O O O W O W O O Pb O O W O W O W O O O O Pb", "tags": "0001100000110101011101100110010111110111010011111000110111100100101010101212122222122221221121121121212111221112112121221122122221112112112111221111111111111111111111111111", "positions_angstrom": [[0.76, 0.581, 6.152], [4.452, 4.374, 8.318], [8.65, 3.185, 7.042], [3.462, 3.919, 12.368], [8.701, 5.555, 10.05], [4.683, 7.5, 6.852], [5.706, 1.906, 6.245], [0.191, 9.733, 6.859], [2.17, 0.05, 5.5], [8.631, 1.666, 6.452], [7.233, 7.765, 12.97], [4.081, 7.747, 10.99], [9.533, 9.768, 8.002], [0.308, 6.704, 14.64], [4.379, 6.017, 6.239], [8.253, 0.404, 14.028], [1.183, 1.844, 7.078], [2.766, 0.258, 13.9], [8.209, 4.808, 11.379], [8.435, 0.903, 12.486], [5.341, 3.475, 5.98], [5.576, 10.172, 9.725], [5.957, 4.998, 13.541], [3.704, 10.429, 7.755], [3.813, 7.754, 8.208], [4.459, 0.021, 12.009], [8.794, 7.24, 12.825], [9.352, 4.511, 7.645], [2.787, 3.875, 6.342], [10.069, 6.318, 13.304], [4.206, 8.718, 5.861], [8.512, 3.97, 12.743], [10.355, 10.071, 9.389], [6.326, 10.132, 16.321], [8.874, 2.448, 12.446], [7.02, 0.76, 11.698], [7.197, 1.58, 5.702], [6.665, 8.757, 11.8], [3.554, 3.453, 9.416], [6.287, 6.464, 12.952], [8.646, 0.603, 7.695], [3.386, 4.304, 10.765], [1.56, 3.396, 7.289], [2.054, 3.38, 8.834], [3.367, 7.386, 9.701], [2.626, 4.777, 13.414], [0.68, 7.103, 10.765], [3.035, 0.745, 12.374], [1.869, 6.809, 9.678], [7.62, 7.162, 8.0], [9.89, 1.242, 5.459], [4.726, 0.668, 8.785], [5.888, 10.124, 11.352], [3.142, 2.338, 12.442], [8.622, 8.436, 7.997], [0.409, 10.13, 10.93], [7.397, 6.434, 9.47], [4.01, 1.884, 9.661], [5.06, 4.116, 12.574], [9.582, 4.357, 9.241], [0.354, 4.46, 7.01], [0.816, 8.612, 11.257], [4.675, 0.869, 5.525], [4.265, 4.461, 6.694], [1.786, 0.42, 11.327], [3.661, 10.243, 6.13], [9.776, 6.771, 10.08], [8.454, 5.859, 7.416], [0.717, 6.271, 12.128], [5.608, 1.663, 7.862], [7.276, 4.097, 13.756], [6.298, 7.531, 7.113], [7.276, 4.706, 21.301], [6.018, 1.619, 25.559], [6.484, 7.026, 21.012], [4.58, 1.618, 24.033], [0.862, 0.259, 19.021], [9.835, 5.113, 24.029], [5.692, 10.367, 23.746], [8.463, 5.112, 25.497], [3.166, 6.873, 23.554], [9.83, 1.617, 24.03], [9.73, 5.156, 21.906], [4.578, 8.619, 24.039], [3.164, 10.371, 23.551], [7.165, 10.366, 25.131], [8.424, 3.358, 23.546], [8.487, 6.707, 21.378], [7.168, 6.865, 25.131], [7.169, 3.362, 25.129], [9.057, 8.666, 16.215], [9.145, 8.624, 21.742], [3.207, 8.623, 25.511], [8.603, 5.246, 18.097], [4.333, 4.684, 21.936], [8.418, 6.868, 23.546], [8.534, 10.518, 21.313], [5.239, 8.355, 20.28], [0.766, 8.618, 25.558], [9.082, 3.597, 19.354], [1.915, 6.868, 25.136], [8.823, 3.393, 21.408], [5.701, 3.366, 23.738], [6.449, 4.97, 18.585], [10.152, 5.9, 17.066], [2.908, 10.493, 21.449], [0.452, 3.365, 23.738], [6.024, 5.114, 25.559], [0.544, 7.757, 16.594], [7.379, 5.719, 16.424], [1.952, 4.167, 20.726], [1.917, 3.365, 25.132], [1.376, 7.555, 18.426], [8.802, 6.609, 19.448], [0.444, 6.867, 23.745], [4.187, 6.604, 19.739], [0.442, 10.368, 23.745], [5.581, 5.188, 20.436], [1.913, 10.369, 25.135], [8.459, 8.617, 25.501], [3.836, 9.608, 19.272], [2.76, 6.242, 18.245], [3.208, 1.618, 25.507], [3.173, 3.364, 23.55], [5.893, 1.443, 20.145], [5.693, 6.868, 23.747], [0.772, 5.115, 25.558], [9.829, 8.618, 24.031], [4.584, 5.115, 24.034], [5.197, 5.25, 14.938], [1.365, 8.9, 15.041], [9.726, 1.594, 21.908], [8.415, 10.368, 23.544], [0.988, 9.881, 17.225], [4.497, 3.262, 19.873], [6.019, 8.617, 25.561], [4.504, 1.495, 21.713], [0.401, 1.054, 14.981], [0.766, 1.621, 25.56], [7.341, 1.91, 21.31], [3.365, 2.594, 18.042], [2.049, 1.82, 22.035], [3.212, 5.116, 25.503], [8.458, 1.612, 25.504], [5.689, 5.169, 16.782], [7.153, 8.574, 14.365], [3.672, 9.342, 16.435], [9.65, 0.074, 11.832], [2.207, 6.464, 16.247], [8.678, 0.719, 16.647], [4.935, 3.533, 16.992], [2.551, 1.426, 19.534], [4.584, 6.467, 17.208], [0.271, 2.0, 18.069], [4.828, 9.813, 17.655], [4.953, 1.086, 18.155], [3.123, 3.178, 21.475], [9.722, 4.731, 13.478], [2.357, 4.308, 17.959], [2.854, 6.979, 14.075], [2.659, 1.449, 16.553], [1.27, 9.818, 20.709], [8.93, 2.072, 17.954], [5.916, 8.522, 18.269], [1.752, 0.155, 15.498], [8.769, 3.417, 16.809], [7.931, 9.874, 15.559], [9.376, 0.386, 19.472], [4.22, 8.924, 21.851], [7.265, 1.883, 18.667], [6.574, 10.059, 20.513], [0.888, 4.432, 15.8]]}, "run_times": ["melt and quench of 2 cells with the learned potential PET-MAD, 64 runs (172 atoms): 2,232 to 5,396 s each on 4 vCPUs (AMD EPYC, Intel Xeon).", "r²SCAN relaxation, 128 runs (172 atoms): 120 to 1,000 s each on 16 vCPUs (AMD EPYC, Intel Xeon).", "HSE06 single point, 4 runs (172 atoms): 479 to 562 s each on 16 vCPUs (AMD EPYC)."]}